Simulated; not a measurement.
{"property": "XPS core-level shifts at a defect", "host": "rutile SnO₂", "formula": "SnO2", "space_group": "P4_2/mnm", "defect": "Au on a site of Sn", "symbol": "Au_Sn(+1)", "charge": 1, "series": ["Core-level shifts of the host's atoms around a guest on a site of Sn in rutile SnO₂"], "method": "Every value is calculated by DFT, and not measured, in the plane-wave PAW program VASP 6.6.1. The cell has 120 sites, on a lattice from r²SCAN in our DFT code, with one mean-value k-point, a cutoff of 410 eV and the PAW files Au, O and Sn_d. The start is the lowest state of this charge in an earlier search of many sites, shapes and spins, in r²SCAN and HSE06. Its relaxation is in the meta-GGA r²SCAN, as a closed shell. That state's bonds, charges and core levels are used to choose at most three atoms, within 5.5 Å of the defect. On that structure, r²SCAN, the screened hybrid HSE06 and the GGA PBEsol give each one's binding energy as the difference of two total energies (ΔSCF), without and with a whole core hole. Its electron leaves the cell, the valence electrons relax, and the atoms and the other core electrons are held. The hole has no spin, and there is no spin–orbit coupling. Such an energy holds a constant of the PAW file, so only its shift is given, from a reference in the same supercell. Our own code aligns each cell with the perfect one by its far atoms' core levels, and takes out the potential of a charged defect's images, as Kumagai and Oba's point charges (Phys. Rev. B 89, 195205) in the crystal's calculated static permittivity. Bader charges are from critic2, with the smooth valence density summed in the whole density's basins, so they can differ from all-electron ones. The warm-ups start from neutral atoms' density, which in a charged cell draws a harmless warning from VASP's mixer (BRMIX).", "definitions": "A positive shift is to a higher binding energy. It's that between two peaks of one sample, with one Fermi level, in the limit of few defects. A defect that moves the Fermi level also moves all the peaks together, which isn't counted. A charged defect's own potential is counted, with no screening by free carriers or by a nearby defect of the other sign. The initial-state part is from the Kohn–Sham core level in the ground state, and the screening part is the rest, which is negative where the electrons screen the hole better than at the reference. The final state is the one that an SCF with a closed shell reached, and there are no satellites, widths or intensities. Few atoms lie beside a dilute defect, so a shift doesn't show that its peak could be seen. A small v is a vacancy.", "lab_check": "This method missed its lab check, whose mark was a mean miss of 25%. On 36 shifts of a host's atom with one or two known bonds changed, r²SCAN's mean miss was 0.63 eV, or 56% of the measured shifts' mean size (59% in HSE06 and 52% in PBEsol). Of the 34 that were measured at 0.3 eV or more, it gave 33 the right sign and 1 almost no shift, but it gave the smaller shift of Si–H in silicon the wrong sign. All are lines of O, C, Si, Ge or As, so no metal's line was checked, and none was measured at a lone defect in a bulk crystal. They are of the same bond at a surface, at an interface or in a film, where its strain, screening and charge differ. Our shift was too large in 13 of the 14 where our defect was charged (mostly O–H), and too small in 15 of the 22 where it was neutral. On 6 shifts between two forms of a guest, mostly in heavily doped or implanted samples, r²SCAN's mean miss was 2.55 eV (89%), with every sign right. Most of that miss is from two shifts in SiO₂ between forms of opposite charge, which it made about 2.5 times too large.", "known_error": "In our tests in r²SCAN, a cell about twice as large moved 35 shifts at 16 charged defects by a mean 0.02 eV (1.5% of their mean size) and at most 0.08, and 12 shifts at 6 neutral ones by a mean 0.04 eV (6%) and at most 0.15, at a deep defect in silicon. A cutoff of 600 eV with harder PAW files for the light elements moved 20 shifts by a mean 0.01 eV (0.7%). Like atoms' core levels in the perfect cells differ by up to 0.04 eV, and mostly by under 0.01, so a shift of under 0.1 eV means little. Searching 47 defects again, with three times the random moves, found a state that was over 0.1 eV lower at 5 of their 154 stable charges (3%), all in oxides.", "notes": ["Au's own line isn't given, as this defect is the reference for Au's other forms in this crystal."], "lines": [{"line": "O 1s", "atom": "O5", "which": "the O whose bonds the defect changes most, or one of several such, which is on or near a site of its own, 2.0 Å from the nearest part of the defect", "neighbours_in_r²SCAN": "1 Au at 2.02 Å and 2 Sn at 2.09 to 2.11 Å", "Bader_charge_in_r²SCAN_e": -1.05, "against": "the line of O in the perfect crystal", "note": "With the hole the lowest empty level lies only 0.14 eV in PBEsol above the highest filled one, at this k-point, and the far atoms feel only part of the charge that they do of a hole in the perfect crystal (69% in PBEsol). So some charge may have fallen towards that hole, or another final state may lie close by, and this shift is less sure.", "shift_eV": {"r²SCAN": 0.66, "HSE06": 0.73, "PBEsol": 0.66}, "agreement_between_methods": "The three methods agree on the sign. They span 0.07 eV, or 10% of their mean size.", "parts_in_r²SCAN_eV": {"initial_state": 1.18, "screening": -0.52}, "alignment_and_images_included_in_r²SCAN_eV": 0.24, "reference_sites_in_r²SCAN": [{"neighbours": "3 Sn at 2.06 to 2.07 Å", "Bader_charge_e": -1.29}]}, {"line": "Sn 3d", "atom": "Sn9", "which": "of the Sn at and around the defect, the one with the largest initial-state shift, which is on or near a site of its own, 3.2 Å from the nearest part of the defect", "neighbours_in_r²SCAN": "6 O at 2.05 to 2.09 Å", "Bader_charge_in_r²SCAN_e": 2.58, "against": "the line of Sn in the perfect crystal", "shift_eV": {"r²SCAN": 0.34, "HSE06": 0.36, "PBEsol": 0.31}, "agreement_between_methods": "The three methods agree on the sign. They span 0.05 eV, or 15% of their mean size.", "parts_in_r²SCAN_eV": {"initial_state": 0.39, "screening": -0.05}, "alignment_and_images_included_in_r²SCAN_eV": 0.23, "reference_sites_in_r²SCAN": [{"neighbours": "6 O at 2.06 to 2.07 Å", "Bader_charge_e": 2.58}]}], "structure_in_r²SCAN": {"shape": "One Au lies on a 6-fold site of Sn, with 6 O at 2.01 to 2.02 Å.", "largest_force_eV_per_Å": 0.03, "nearest_and_most_shifted_atoms": {"columns": "atom, x, y and z (Å from the defect's middle), Bader charge (e), and initial-state shift (eV; O 1s and Sn 3d) from its own site in the perfect crystal, or for one of the defect's own atoms from its reference", "rows": ["Au1 0.000 0.000 0.000 +1.68 –", "O2 1.416 1.422 0.000 -1.07 +1.09", "O3 -1.416 -1.422 0.000 -1.07 +1.09", "O4 0.905 -0.901 1.561 -1.05 +1.18", "O5 -0.904 0.901 1.561 -1.05 +1.18", "O6 -0.905 0.901 -1.562 -1.05 +1.18", "O7 0.905 -0.901 -1.562 -1.05 +1.18", "Sn8 0.000 0.000 3.215 +2.58 +0.39", "Sn9 0.000 0.000 -3.215 +2.58 +0.39", "O10 1.461 -3.307 0.000 -1.28 +0.33", "O11 -1.461 3.307 0.000 -1.28 +0.33", "O12 3.309 -1.456 0.000 -1.28 +0.32", "O13 -3.309 1.456 0.000 -1.28 +0.32", "Sn14 2.372 2.374 1.617 +2.58 +0.34", "Sn15 -2.372 -2.374 1.617 +2.58 +0.34", "Sn16 -2.372 -2.374 -1.617 +2.58 +0.34", "O17 -3.273 -3.272 0.000 -1.27 +0.40", "O18 3.273 3.272 0.000 -1.27 +0.40"]}, "primitive_cell_Å": ["0.0000 0.0000 3.2007", "4.7596 0.0000 0.0000", "0.0000 4.7596 0.0000"], "supercell_matrix": [[-2, 2, -1], [2, -1, -2], [-2, -2, 1]], "nearest_image_Å": 12.4}, "run_times": ["r²SCAN relaxation in VASP, with core levels and a triplet's single point (120 atoms): 549 s on 16 vCPUs (AMD EPYC).", "r²SCAN relaxation of the perfect cell in VASP, with core levels (120 atoms): 275 s on 16 vCPUs (AMD EPYC).", "r²SCAN single point in VASP, and its Bader charges in critic2, 2 runs (120 atoms): 169 to 324 s each on 16 vCPUs (AMD EPYC).", "r²SCAN single points without a core hole and with each, in VASP, from a semilocal warm-up, 3 runs (120 atoms): 376 to 465 s each on 16 vCPUs (AMD EPYC).", "HSE06 single point without a core hole, in VASP, from a semilocal warm-up, 2 runs (120 atoms): 693 to 1,451 s each on 16 vCPUs (AMD EPYC).", "HSE06 single point with a core hole, in VASP, from a semilocal warm-up, 4 runs (120 atoms): 918 to 1,626 s each on 16 vCPUs (AMD EPYC).", "PBEsol single points without a core hole and with each, in VASP, from a semilocal warm-up, 3 runs (120 atoms): 217 to 293 s each on 16 vCPUs (AMD EPYC).", "PBEsol single point without a core hole, in VASP, from a semilocal warm-up (120 atoms): 95 s on 16 vCPUs (Intel Xeon)."]}